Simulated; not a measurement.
{"formula": "Fe3Co4", "space_group": "Cm", "property": "plasma frequency and Fermi velocity", "method": {"name": "r²SCAN", "program": "The DFT code and BoltzTraP2 26.3.1", "known_error": "In our tests on 28 metals, its plasma frequencies missed the measured ones by 13% in the median and were mostly too high, most of all in the magnets Fe and FeSn, at 1.7 and 2.6 times the measured."}, "notes": ["BoltzTraP2 interpolated the bands from 5514 irreducible k-points. The sums over the Fermi surface are at 300 K, without spin–orbit coupling. The plasma frequency is Drude's, unscreened. All electrons are taken to have one mean free path λ, which isn't calculated. Correlations that make electrons heavier are left out.", "These are the figures of the magnetic order that is given, and can change much with that order.", "The remaining notes are on the crystal's structure and ground state.", "r²SCAN puts the magnetic metals Cr, Fe and Co too low in energy beside many of their compounds, so one that has been made can seem unstable, most of all where that element is among its competing phases.", "r²SCAN can give a metal moments that are too large, or that the real one lacks, and can choose the wrong order."], "caution": "The crystal's structure or ground state is in some doubt; see the notes after the results.", "structure": {"cell": {"a": 8.473, "b": 3.994, "c": 4.707, "beta": 95.65}, "sites": [["Fe", "2a", 0, 0, 0], ["Fe", "2a", 0.1413, 0, 0.5627], ["Fe", "2a", 0.4293, 0, 0.7048], ["Co", "2a", 0.2853, 0, 0.1353], ["Co", "2a", 0.5721, 0, 0.2774], ["Co", "2a", 0.7133, 0, 0.8499], ["Co", "2a", 0.8566, 0, 0.4204]], "relaxed_in": "r²SCAN", "starting_structure": "a calculated one from the Alexandria database"}, "values": {"plasma_frequency_eV": 6.96, "rms_fermi_velocity_1e5_m_per_s": 5.71, "resistivity_times_mean_free_path_1e-16_ohm_m2": 8.09, "lowest_plasma_frequency_eV": 6.87, "highest_plasma_frequency_eV": 7.1, "resistivity_times_mean_free_path_along_best_axis_1e-16_ohm_m2": 7.49, "resistivity_times_mean_free_path_along_worst_axis_1e-16_ohm_m2": 8.58, "spin_polarisation_of_current_percent": 70}, "ground_state": {"method": "r²SCAN", "program": "dft", "energy_above_hull_meV_per_atom": 71, "magnetic_order": "ferromagnetic"}, "notes_on_the_results": {"notes": ["The plasma frequency is 7.10 eV at 7° from [10−1], 6.92 along b and 6.87 at 20° from the normal to the ab plane, with a root mean square of 6.96.", "The resistivity times λ is 7.49 × 10⁻¹⁶ Ω m² at 7° from [10−1], 8.26 along b and 8.58 at 21° from the normal to the ab plane, with a harmonic mean of 8.09.", "The mean plasma frequency is 6.42 eV for the majority spin and 2.70 eV for the minority spin, which add in squares. In these sums the two spins have 0.13 and 0.51 states per eV and atom, with root-mean-square velocities of 11.7 and 2.48 × 10⁵ m/s. With one relaxation time, the current's spin polarisation is 70%, in favour of the majority spin.", "The remaining notes are on the crystal's structure and ground state.", "The crystal lies 71 meV per atom above another structure of this formula, one from Alexandria in space group I4/mmm."]}, "run_times": {"this_property": ["r²SCAN single point with band energies, 21 runs (7 atoms, 1,200 k-points, spin-polarised): from 44 s to 1.9 min (both of those: bands at 501 k-points) on 16 vCPUs (Intel Xeon), summing to 26 min.", "BoltzTraP2, band interpolation and Boltzmann transport, 3 runs (7 atoms, 12 bands): from 28 s (267 irreducible k-points) to 50 s (1,887 irreducible k-points) on 4 vCPUs (AMD EPYC), summing to 1.8 min.", "BoltzTraP2, band interpolation and Boltzmann transport (7 atoms, 12 bands, 5,514 irreducible k-points): 2.9 min on 32 vCPUs (AMD EPYC).", "Together these used 8.7 vCPU-hours."]}}